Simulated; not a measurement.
{"material": "amorphous Hf₇₄Al₂₆ oxide", "family": "amorphous high-κ oxides", "design": {"base": "Hf", "second": "Al", "second_percent": 26, "third": null, "third_percent": 0, "fourth": null, "fourth_percent": 0, "nitrogen": 0}, "nominal_atomic_percent": {"Al": 9.06, "Hf": 25.78, "O": 65.16}, "method": "One cell of this glass, which learned potentials quenched from the melt and DFT then relaxed. One cell's values scatter about the glass's. Springs kept the hot anions from pairing. So fast a quench leaves more disorder than a real glass has, and the composition may really crystallise or unmix. VASP then calculated the cells in r²SCAN+rVV10 at one k-point, without spin. A cell counts as relaxed if no force is over 0.15 eV/Å. A learned potential proposes how the ions follow a strain or a field, and directions in which it slides are pinned. That can leave one cell's modulus a fifth too high. The moduli are Voigt's averages, an upper bound. Neighbours are counted within 1.32 times the cation's usual distance to its three nearest anions, and their means are over the cations. The mean bond length averages each kind of bond's median. The formation energy is from the elements' crystals and molecules, whose runs had their own cutoff and k-meshes, with no correction. The electrons' responses are plain r²SCAN's. The spectrum is of independent electrons on a finer mesh, with the empty bands raised by HSE06's shift. Tauc's line is fitted where α is 30,000 to 200,000 per cm, and no gap is given where it ends well below the cells' lowest transitions. The index is at 633 nm, from ε∞ in a finite field, with that spectrum's dispersion.", "check_against_measurements": {"summary": "Against measurements on dense films and bulk glasses of oxides and oxynitrides, this method's mean error, and its root-mean-square error in a change, were: density 1% low and 5% (45 cases); Young's modulus 18% low and 21% (29 cases); index 1% high and 3% (34 cases); dielectric constant κ 3% low and 37% (76 cases); Tauc gap 13% low and 23% (31 cases, and 1 with no value). Over amorphous materials of all sorts, they were 1% high and 2% for 50 bond lengths, and 1% high and 13% for 53 coordination numbers. No formation energy or thermal conductivity was compared.", "properties": {"density": {"bar": "met", "least_change_taken_as_resolved": "12%"}, "Young's modulus": {"bar": "missed, with an error in a change of 21% (23% among films), against a bar of 11% and 64% for predicting no change", "least_change_taken_as_resolved": "26%"}, "refractive index": {"bar": "missed, with an error in a change of 4.1% among films, against a bar of 3.5% and 19% for predicting no change", "least_change_taken_as_resolved": "7%"}, "dielectric constant κ": {"bar": "missed, with an error in a change of 37% (45% among films), against a bar of 15% and 90% for predicting no change", "least_change_taken_as_resolved": "57%"}, "Tauc gap": {"bar": "missed, with an error in a change of 23%, against a bar of 9% and 39% for predicting no change", "least_change_taken_as_resolved": "26%"}, "mean bond length": {"bar": "missed, with an error in a change of 2.7% among films, against a bar of 2% and 22% for predicting no change", "least_change_taken_as_resolved": "4%"}, "mean coordination number": {"bar": "missed, with an error in a change of 13% (15% among films), against a bar of 10% and 69% for predicting no change", "least_change_taken_as_resolved": "17%"}}}, "atoms_in_the_cell": {"Al": 10, "Hf": 26, "O": 67}, "density_g_per_cm3": 8.216, "youngs_modulus_gpa": 155.931, "mean_coordination": 6.139, "mean_bond_length_angstrom": 2.054, "formation_energy_ev_per_atom": -3.59, "static_dielectric_constant": 17.689, "refractive_index": 2.017, "tauc_gap_ev": 5.476, "bulk_modulus_gpa": 131.106, "shear_modulus_gpa": 59.892, "electronic_dielectric_constant": 3.96, "hse06_gap_between_levels_at_gamma_ev": 5.206, "failures": [], "structure_from_the_learned_potential": {"cubic_cell_side_angstrom": 10.686, "positions_angstrom": {"Al": [[7.837, 0.764, 7.378], [4.583, 8.7, 0.585], [2.332, 4.219, 2.103], [10.13, 5.483, 5.534], [2.594, 5.016, 7.932], [2.806, 8.879, 3.18], [0.032, 7.124, 2.4], [1.102, 0.538, 4.706], [3.429, 3.297, 10.157], [9.824, 3.218, 2.538]], "Hf": [[8.062, 5.461, 3.48], [3.486, 9.562, 6.366], [3.204, 0.296, 9.649], [3.286, 2.522, 6.659], [0.572, 9.028, 0.07], [8.807, 4.324, 8.316], [0.402, 1.826, 10.621], [5.879, 4.35, 5.832], [0.459, 5.187, 10.686], [6.459, 0.293, 1.234], [2.578, 6.299, 5.093], [8.113, 7.63, 1.016], [10.394, 8.53, 4.959], [7.73, 9.544, 9.266], [6.229, 2.616, 9.053], [3.86, 1.583, 3.683], [3.04, 7.677, 8.893], [9.551, 0.145, 2.251], [0.363, 10.491, 7.557], [5.414, 7.113, 3.787], [6.633, 10.382, 4.659], [10.466, 7.169, 8.093], [5.869, 6.07, 9.234], [7.526, 7.846, 6.401], [6.602, 4.156, 1.056], [9.193, 2.594, 5.444]], "O": [[10.527, 3.482, 9.6], [9.842, 4.311, 4.16], [7.26, 7.42, 2.757], [0.575, 3.853, 1.671], [5.195, 3.028, 7.318], [7.217, 9.751, 7.17], [2.203, 5.425, 3.358], [5.921, 8.515, 5.199], [8.344, 10.471, 0.42], [7.0, 7.643, 8.48], [0.597, 10.683, 1.163], [4.579, 2.969, 4.994], [1.123, 8.613, 8.681], [4.407, 1.857, 9.497], [9.907, 1.846, 3.673], [4.621, 10.48, 0.441], [0.934, 7.076, 0.762], [10.06, 4.047, 6.657], [4.56, 5.766, 5.052], [2.531, 4.543, 6.257], [7.677, 10.474, 2.889], [3.452, 2.931, 2.346], [2.975, 7.616, 6.886], [5.448, 0.505, 3.062], [7.515, 3.767, 4.908], [3.548, 8.129, 4.592], [9.607, 1.94, 1.247], [4.078, 5.876, 8.276], [2.239, 1.873, 5.002], [1.457, 6.041, 8.829], [8.412, 8.92, 4.941], [2.653, 0.689, 7.489], [8.071, 2.545, 7.56], [4.257, 8.229, 2.26], [9.931, 8.794, 6.955], [10.562, 10.195, 3.911], [1.27, 7.957, 3.423], [5.105, 4.207, 10.184], [3.991, 9.435, 8.366], [2.489, 4.646, 0.331], [7.773, 1.05, 5.588], [9.769, 6.745, 4.079], [4.724, 0.217, 5.518], [9.645, 5.86, 9.397], [2.351, 1.948, 0.103], [7.017, 6.075, 0.247], [2.669, 3.403, 8.507], [8.196, 3.854, 2.222], [9.825, 8.628, 1.78], [9.232, 0.17, 8.359], [6.316, 2.176, 0.75], [1.464, 9.737, 5.838], [2.669, 9.049, 10.648], [9.013, 6.335, 6.814], [0.979, 0.261, 9.44], [6.99, 6.243, 5.105], [6.784, 0.701, 8.962], [4.541, 7.309, 10.214], [9.419, 8.387, 9.768], [9.456, 6.047, 1.628], [2.541, 10.597, 3.472], [7.711, 3.747, 9.942], [6.505, 8.864, 0.335], [10.631, 1.168, 6.144], [6.817, 4.961, 7.73], [0.711, 6.64, 6.049], [6.046, 5.221, 2.746]]}}, "structure_relaxed_by_dft": {"cubic_cell_side_angstrom": 10.653, "positions_angstrom": {"Al": [[7.821, 0.764, 7.359], [4.557, 8.679, 0.571], [2.322, 4.213, 2.077], [10.116, 5.462, 5.515], [2.57, 4.983, 7.906], [2.801, 8.859, 3.158], [0.058, 7.092, 2.389], [1.133, 0.52, 4.702], [3.4, 3.279, 10.132], [9.772, 3.206, 2.517]], "Hf": [[8.036, 5.447, 3.48], [3.51, 9.512, 6.334], [3.182, 0.292, 9.62], [3.292, 2.499, 6.646], [0.574, 9.009, 0.074], [8.78, 4.322, 8.283], [0.376, 1.822, 10.6], [5.86, 4.348, 5.812], [0.416, 5.18, 0.013], [6.437, 0.276, 1.237], [2.568, 6.282, 5.077], [8.087, 7.614, 1.012], [10.36, 8.503, 4.941], [7.722, 9.512, 9.232], [6.21, 2.59, 9.046], [3.86, 1.6, 3.663], [3.036, 7.636, 8.86], [9.518, 0.139, 2.262], [0.386, 10.46, 7.538], [5.392, 7.092, 3.763], [6.631, 10.341, 4.672], [10.429, 7.159, 8.072], [5.857, 6.023, 9.221], [7.472, 7.797, 6.396], [6.534, 4.144, 1.077], [9.184, 2.583, 5.427]], "O": [[10.458, 3.475, 9.568], [9.819, 4.29, 4.143], [7.25, 7.389, 2.759], [0.573, 3.797, 1.653], [5.186, 3.029, 7.307], [7.206, 9.724, 7.126], [2.158, 5.425, 3.32], [5.868, 8.492, 5.22], [8.326, 10.409, 0.424], [6.99, 7.621, 8.473], [0.594, 0.014, 1.175], [4.581, 2.964, 4.974], [1.133, 8.587, 8.651], [4.387, 1.846, 9.463], [9.841, 1.836, 3.646], [4.606, 10.459, 0.44], [0.954, 7.063, 0.745], [10.05, 4.035, 6.641], [4.537, 5.754, 5.026], [2.523, 4.525, 6.228], [7.654, 10.4, 2.892], [3.494, 2.963, 2.309], [2.983, 7.57, 6.853], [5.45, 0.519, 3.067], [7.499, 3.755, 4.891], [3.538, 8.106, 4.566], [9.526, 1.931, 1.235], [4.062, 5.834, 8.259], [2.242, 1.879, 4.979], [1.432, 6.017, 8.787], [8.376, 8.861, 4.93], [2.628, 0.668, 7.474], [8.034, 2.544, 7.552], [4.261, 8.216, 2.251], [9.908, 8.782, 6.932], [10.538, 10.176, 3.914], [1.269, 7.948, 3.41], [5.059, 4.19, 10.172], [3.987, 9.395, 8.339], [2.458, 4.637, 0.312], [7.768, 1.054, 5.573], [9.748, 6.716, 4.047], [4.715, 0.252, 5.515], [9.588, 5.858, 9.369], [2.333, 1.936, 0.107], [6.967, 6.06, 0.298], [2.641, 3.37, 8.478], [8.158, 3.864, 2.198], [9.806, 8.594, 1.787], [9.219, 0.191, 8.339], [6.317, 2.155, 0.712], [1.48, 9.695, 5.82], [2.676, 9.016, 10.623], [8.991, 6.312, 6.772], [0.972, 0.248, 9.434], [6.954, 6.22, 5.092], [6.762, 0.679, 8.928], [4.544, 7.285, 10.177], [9.413, 8.362, 9.734], [9.466, 6.017, 1.585], [2.547, 10.575, 3.461], [7.635, 3.807, 9.9], [6.481, 8.839, 0.332], [10.614, 1.165, 6.115], [6.794, 4.985, 7.673], [0.713, 6.634, 6.028], [6.006, 5.213, 2.767]]}}, "run_times": ["melt and quench on the learned potential PET-MAD-S 1.6, 3 runs (98 to 103 atoms): 4,711 to 4,834 s each on 4 vCPUs (AMD EPYC).", "r²SCAN+rVV10 relaxation in VASP, 6 runs (98 to 103 atoms): 224 to 600 s each on 16 vCPUs (AMD EPYC, Intel Xeon).", "r²SCAN response to a field in VASP, 4 runs (98 to 103 atoms): 670 to 1,364 s each on 16 vCPUs (AMD EPYC, Intel Xeon).", "r²SCAN+rVV10 force constants in VASP, 4 runs (98 to 103 atoms): 577 to 830 s each on 16 vCPUs (AMD EPYC).", "r²SCAN+rVV10 elastic constants in VASP, 6 runs (98 to 103 atoms): 756 to 1,258 s each on 16 vCPUs (AMD EPYC, Intel Xeon).", "HSE06 levels in VASP, 4 runs (98 to 103 atoms): 179 to 325 s each on 16 vCPUs (AMD EPYC, Intel Xeon).", "r²SCAN optical spectrum in VASP, 4 runs (98 to 103 atoms): 541 to 882 s each on 16 vCPUs (AMD EPYC, Intel Xeon).", "melt and quench on the learned potential PET-MAD-S 1.6 (with VASP's single points, to correct its pressure), 3 runs (98 to 103 atoms): 3,631 to 7,886 s each on 4 vCPUs (AMD EPYC, Intel Xeon)."]}